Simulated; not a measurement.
{"formula": "Mn3Al2Ge", "space_group": "Cmmm", "property": "magnetocrystalline anisotropy and orbital moments", "method": {"name": "r²SCAN with spin–orbit coupling, in the projected form, by second variation, summed by tetrahedra", "program": "dft", "known_error": "On 20 ferromagnetic metals in our tests, given their measured structures and orders, it had the measured easy direction for 16 and the anisotropy constant within a factor of two for 10, but another order can reverse its sign. r²SCAN has no unique form for spins that can tilt. On 60 random magnets with small cells, in the DFT code but with smearing, older PAW data and coarser k-meshes, the spin–orbit part in its multicollinear form, which we trust less, differed from the projected form's by a median of 21%, and had the other sign for 6. In the projected form, second variation came within 10% of self-consistent runs for 56 of the 58 of those that had both."}, "notes": ["These values belong to the calculated collinear order, which may well not be the real one, and another order would have others.", "The anisotropy is for 0 K, and includes the dipolar energy. We haven't tested the orbital moments against measurements.", "The remaining notes are on the crystal's structure and ground state.", "r²SCAN can give a metal moments that are too large, or that the real one lacks, and can choose the wrong order.", "r²SCAN's large moments on Mn made several metals' volumes over 5% too large in our tests."], "caution": "The crystal's structure or ground state is in some doubt; see the notes after the results.", "values": {"anisotropy_constant_MJ_per_m3": 0.016, "anisotropy_energy_meV_per_magnetic_atom": 0.0028, "easy_axis": "b", "hard_axis": "c", "direction_is_clear_of_the_k_point_error": true, "orbital_moments_μB": {"spins along b": {"Mn1": 0.013, "Mn2": 0.013}, "spins along a": {"Mn1": 0.015, "Mn2": 0.012}}}, "structure": {"cell": {"a": 3.901, "b": 11.731, "c": 3.64}, "sites": [["Mn", "2a", 0, 0, 0], ["Mn", "4i", 0, 0.3339, 0], ["Al", "4j", 0, 0.1689, 0.5], ["Ge", "2c", 0.5, 0, 0.5]], "relaxed_in": "r²SCAN", "starting_structure": "a calculated one from the Alexandria database"}, "ground_state": {"method": "r²SCAN", "program": "dft", "energy_above_hull_meV_per_atom": 20, "magnetic_order": "antiferromagnetic"}, "notes_on_the_results": {"notes": ["In the calculated order, spins are parallel out to 2.77 Å, and opposed in all of the Mn1–Mn1 pairs at 3.64 Å and in all of the Mn2–Mn2 pairs at 3.64 Å. An element's sites are numbered as they come in the structure. The real crystal's pattern can be another.", "Spin–orbit coupling is added to the collinear state by second variation. In r²SCAN the spin moments within atomic spheres are Mn1 ±3.25, Mn2 ±3.22 μB.", "The easiest direction is b. Spins along a cost 0.0028 meV per magnetic atom more, and along c, the hardest, 0.0230. The barrier between the first two is K = 0.0163 MJ/m³, to within about 0.0037 from the k-points and how they are summed.", "In meV per magnetic atom, the energy along a less that along b is made of +0.0033 from spin–orbit coupling in second variation with smearing, −0.0006 from removing the smearing and +0.0001 from the dipolar fields between the atoms (without a sample's shape). Half the change in each element's spin–orbit energy is Mn −0.0009, Al −0.0006, Ge +0.0046. That splits what two elements cause together equally between them, and would add up to the first part if second order were exact.", "Orbital moments are means over a site's atoms, projected on orthogonalised (Löwdin) atomic orbitals, in second variation, and positive where parallel to the atom's spin.", "The dipolar part is summed over the spin density of the run without spin–orbit coupling. It leaves out each atom's field on itself, taking an atom to be all the points that lie nearest to it. With touching spheres as the atoms, it would be +0.0002 meV per magnetic atom, in place of +0.0001.", "In its projected form, r²SCAN sees the spin density only along the direction that is being tested, so a tilt of the spins away from that direction has no exchange field.", "The finest k-mesh has 2,400 points. The directions' energies are summed on it by tetrahedra, which have no smearing but converge more slowly with the k-mesh. The density, the spin and orbital moments and the elements' shares have a Gaussian smearing of 0.1 eV. The PAW data and the cutoff, of 528 eV, are the defaults of the DFT code.", "The remaining notes are on the crystal's structure and ground state.", "The crystal's relaxation moved far from the starting structure."]}, "run_times": {"this_property": ["r²SCAN single point (12 atoms, 300 k-points, spin-polarised): 16 s on 4 vCPUs (Intel Xeon).", "NumPy and SciPy, dipolar sum over the spin density: 4 s on 4 vCPUs (Intel Xeon).", "r²SCAN single point with force-theorem magnetic anisotropy, continued from the converged state (12 atoms, 300 k-points, 2,400-point k-mesh for the non-self-consistent bands, spin-polarised): 4.0 min on 4 vCPUs (Intel Xeon).", "Together these used 17 vCPU-minutes."]}}